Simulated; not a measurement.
{"formula": "Zr2Si", "space_group": "I4/mcm", "property": "dilute substitutional solute", "of": {"solute": "As"}, "method": {"name": "r²SCAN supercell, relaxed in a fixed cell and corrected for its strain", "program": "dft", "known_error": "In pure non-magnetic metals, plain r²SCAN missed 22 measured heats of solution by 0.13 eV on average and up to 0.5, 32 changes of volume by 0.6 Å³ and up to 3.8, with transition metals' the worst, and 18 bindings with a vacancy by 0.07 eV and up to 0.2, and all three heats at saturation were 0.3 to 0.7 eV too high; no compound was checked."}, "notes": ["One atom of As took the place of one of Si or Zr in a supercell of 48 atoms that repeats every 10.6 Å, and the atoms were relaxed in the fixed cell. Each of two unlike sites was calculated."], "values": {"replaces": "Si", "heat_of_solution_from_its_element_eV": -3.26, "chemical_potential_of_the_replaced_atom_for_that_heat_from_its_element_eV": -2.48, "heat_of_solution_at_saturation_eV": -0.1, "change_of_volume_Å3_per_solute_atom": 0.7, "strongest_binding_with_a_neighbouring_vacancy_that_is_not_rare_at_that_chemical_potential_eV": 0.33, "that_vacancy_is_of": "Si"}, "structure": {"cell": {"a": 6.628, "c": 5.298}, "sites": [["Zr", "8h", 0.1575, 0.6575, 0], ["Si", "4a", 0, 0, 0.25]], "relaxed_in": "r²SCAN", "starting_structure": "a measured one from the Crystallography Open Database"}, "ground_state": {"method": "r²SCAN", "program": "dft", "energy_above_hull_meV_per_atom": 0, "magnetic_order": "none"}, "notes_on_the_results": {"notes": ["Its heat of solution on Si is −3.26 eV, counted from black As (space group Cmce, not its usual form), so dissolving it gives off heat. That is for the growth of the host that favours the solute most, with a chemical potential, counted from the element at 0 K, of −2.48 eV for Si, in equilibrium with elemental Zr. The heat would be 1.63 eV on Zr, in the growth that favours each. So those differences needn't be site preferences. The As prefers the site of Si to that of Zr by 5.22 eV where the host is grown poorest in Si, and the site of Si to that of Zr by 4.26 eV where it is poorest in Zr. At saturation the heat on Si is −0.10 eV, with chemical potentials, counted from the elements at 0 K, of −2.62 eV for As and −1.93 eV for Si, in equilibrium with solid Zr₆SiAs₂ (structure by analogy). That heat depends on how stable solid Zr₆SiAs₂ really is, for which only a predicted structure was used. With little or no cost even then, it may dissolve far beyond the dilute limit, or form a compound that isn't listed.", "With the As on Si, relaxing moves the nearest atoms: 2 Si by 0.08 Å outwards; 8 Zr by 0.01 Å outwards. The As stays on the site, and as nearest neighbours has 2 Si at 2.73 Å and 8 Zr at 2.84 Å. By the cell's stress and the host's bulk modulus, each atom of As would swell the crystal by 0.7 Å³, or 4% of a mean atom's volume. This state has no moments, and no run started with one on the solute.", "On Zr the As would change the volume by −3.0 Å³, and has 7 Zr at 2.69 to 3.27 Å and 4 Si at 3.03 Å.", "Its binding energy with a vacancy of Si at 2.65 Å is 0.33 eV, so they attract. There the As, which is on Si, moves 0.03 Å towards the empty site. With other neighbours it is 0.21 eV for Zr at 2.83 Å. Each is counted from the solute and the vacancy in cells of their own, with every cell corrected for its strain. A lone vacancy takes 1.15 eV on Si and 4.51 eV on Zr, in the growth for which the heat of solution is given. A kind that takes over 0.3 eV more than the cheapest is rare, and its binding doesn't count.", "No site between the atoms was calculated. Each cell was relaxed again after the As, or a lone vacancy's neighbour, had been pushed 0.3 Å off its place, so that no symmetry could hold it. That gained no more than 0.02 eV. A lower form may still have been missed. Zero-point motion and the entropy of vibrations are left out."]}, "run_times": {"this_property": ["Choice of a supercell: 3 s on 16 vCPUs (AMD EPYC).", "r²SCAN single point, 3 runs (6 atoms, 1,536 k-points): 14 to 15 s each on 4 vCPUs (AMD EPYC), summing to 43 s.", "r²SCAN single point, 12 runs: from 36 s (47 atoms, 3×3×3 k-mesh, spin-polarised) to 14 min (47 atoms, 192 k-points, spin-polarised) on 16 vCPUs (AMD EPYC), summing to 30 min.", "r²SCAN relaxation in a fixed cell, 20 runs (3×3×3 k-mesh): from 23 s (48 atoms, 3 steps) to 3.4 min (47 atoms, spin-polarised, 5 steps) on 16 vCPUs (AMD EPYC), summing to 21 min.", "Together these used 14 vCPU-hours.", "Its runs, timed or not, include those on the perfect crystal, but not any shared ones behind its elements' energies and its competing phases."]}}